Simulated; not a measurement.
{"formula": "Hf3ZrO8", "space_group": "I-42m", "property": "point defect", "of": {"defect": "interstitial Hf"}, "method": {"name": "DD-RSH-CAM supercell at one k-point, with the atoms relaxed from where r²SCAN left them after a search in PBEsol, and corrected for its size, with r²SCAN's changes of energy in a larger supercell of 144 atoms", "program": "VASP 6.6.1, with our DFT code for the band gap and the permittivities, and pydefect 0.10.1 for the correction", "known_error": "This sort of defect wasn't checked systematically, but donors' levels deeper than 0.1 eV were 0.4 eV from measured ones on average, and anion vacancies' 0.2 eV; those tests had no larger supercell and no relaxation in the hybrid."}, "notes": ["Charges from +4 to 0 were calculated, in a supercell of 60 atoms whose images lie 9.6 Å apart. There, at one mean-value k-point, away from Γ, VASP relaxed 19 defect structures with PBEsol, and then, with r²SCAN, the best at each charge that the defect held. A relaxation stops, often at its first step in the second functional, once it is predicted to gain under 4 meV more in the first or 8 meV in the second, and that gain is counted. One that runs out of steps may have up to 50 meV left. The size correction (after Kumagai and Oba) uses a static permittivity of 17 to 129 by axis.", "VASP then relaxed the perfect cell and five of the defect's structures in DD-RSH-CAM, on the same lattice. The perfect cell's atoms moved by up to 0.02 Å, which gained 0.05 eV, and the defect's structures were given the same moves beforehand. The valence-band top is the perfect cell's highest level, moved by r²SCAN's step from its k-point to the true top. The gap of 7.21 eV is DD-RSH-CAM's by our DFT code on r²SCAN's structure, plus the 0.05 eV by which relaxing widened it at the cell's k-point. These values leave out spin–orbit coupling, which hardly changes the ground state's gap. DD-RSH-CAM's share of exact exchange falls from 100% at short range to 21% at long range, which is the inverse of the crystal's electronic permittivity, and is half way between at 0.3 Å. Where a band edge is made of d levels whose shell isn't full, DD-RSH-CAM's gap can be far too wide: by 1 to 3 eV in the monoxides from MnO to NiO (Liu et al., 2020, J. Phys.: Condens. Matter 32, 015502). In our tests it is 0.7 eV too wide in TiO₂, whose shell is empty, and in LiCoO₂, whose cobalt has no moment, it is 6.5 eV where HSE06 gives 4.2.", "Each charge's spin was chosen in PBEsol, at a k-point that splits degenerate levels, so a higher one may be the true one. Only its likeliest places were calculated, so a lower one may have been missed. Only the nearest neighbours are listed, so longer bonds may be left out.", "The remaining notes are on the crystal's structure and ground state.", "The gap in r²SCAN is typically 20 to 30% too narrow, by our tests."], "caution": "Some of these results are doubtful; see the notes after them.", "structure": {"cell": {"a": 5.067, "c": 10.419}, "sites": [["Hf", "2a", 0, 0, 0], ["Hf", "4d", 0, 0.5, 0.25], ["Zr", "2b", 0, 0, 0.5], ["O", "8i", 0.2487, 0.2487, 0.0985], ["O", "8i", 0.2498, 0.2498, 0.3478]], "relaxed_in": "r²SCAN", "starting_structure": "an ordered model of a disordered alloy, made by putting other elements into a structure from the Materials Project or the Crystallography Open Database and relaxing it with the learned potential PET-OMat"}, "values": {"host_band_gap_eV": 7.21, "stable_charges": [4, 2, 1, 0], "further_charges_may_be_stable": true, "transition_levels": [{"charges": "+4/+2", "above_valence_band_eV": 4.73, "below_conduction_band_eV": 2.49}, {"charges": "+2/+1", "above_valence_band_eV": 5.37, "below_conduction_band_eV": 1.84}, {"charges": "+1/0", "above_valence_band_eV": 5.42, "below_conduction_band_eV": 1.8}]}, "ground_state": {"method": "r²SCAN", "program": "our DFT code", "energy_above_hull_meV_per_atom": 43, "magnetic_order": "none"}, "notes_on_the_results": {"notes": ["With r²SCAN, VASP also relaxed the states that are stable or nearly so in a larger supercell, of 144 atoms whose images lie 11.9 Å apart, and corrected them likewise. That changed their energies by −0.52 eV at +4, −0.06 eV at +3, +0.12 eV at +2, +0.09 eV at +1 and +0.07 eV at 0. DD-RSH-CAM wasn't run in that cell, and its energies at those charges are given the same changes.", "As the Fermi level rises through the gap, the defect's charge goes from +4 to +2, then +1, then 0. (+4/+2) lies 4.73 eV above the valence-band top and 2.49 eV below the conduction-band bottom. It takes more than one electron at once (negative U), and there the charge +3 lies 0.11 eV higher. (+2/+1) lies 5.37 eV above the valence-band top and 1.84 eV below the conduction-band bottom. (+1/0) lies 5.42 eV above the valence-band top and 1.80 eV below the conduction-band bottom. No negative state was found to be stable in the gap.", "Counting from the valence-band top, the study from r²SCAN's energies, in HSE06's gap of 6.2 eV, has (+4/+2) at 4.00 eV; (+2/+1) at 4.58 eV; (+1/0) at 4.61 eV. That puts (+4/+2) 2.15 eV, (+2/+1) 1.57 eV and (+1/0) 1.54 eV below HSE06's conduction-band bottom.", "At a charge of +4, it has 8 O at 2.03 to 2.37 Å. At a charge of +2, it has 8 O at 2.18 to 2.26 Å. At a charge of +1, with one unpaired electron and 47% of the atoms' spin on one Hf, it has 8 O at 2.20 to 2.30 Å. At a charge of 0, it has 8 O at 2.21 to 2.31 Å.", "The defect's own relaxation in DD-RSH-CAM gained 0.08 eV at +4, 0.06 eV at +3, 0.07 eV at +2, 0.05 eV at +1 and 0.04 eV at 0.", "The following capture's numbers are only for information, and aren't settled, since one of its two states isn't counted as stable. At a charge of +2 the defect can capture a hole from the valence-band top, which frees 4.61 eV. The atoms then move, by 1.8 amu^½ Å in mass-weighted distance, and give 0.72 eV to phonons, so the emission peaks at 3.90 eV. Of that relaxation, 0.35 eV is the correction for the cell's size, mostly for the ions' polarisation beyond it. The motion and its forces are only those within the cell. By the forces that set off that motion, the phonons' mean energy is 64 meV, and so the Huang–Rhys factor is 11. That makes the band 0.50 eV wide at half its height in the cold, and 0.55 eV at 300 K. The two states' parabolas cross 5.3 eV up, which is the classical barrier to capture without light. Any error in DD-RSH-CAM's gap passes into these energies. This capture is at the level (+3/+2), 4.61 eV above the valence-band top and 2.60 eV below the conduction-band bottom. That isn't among the levels above, since the state at a charge of +3 misses being stable by 0.11 eV where it comes nearest. In that state, with one unpaired electron and 50% of the atoms' spin on one Hf, it has 8 O at 2.14 to 2.25 Å.", "Where Hf has a partly filled d or f shell, its levels are less sure, since its starting structures and spins are r²SCAN's, and a hybrid too can misplace such a shell. No run was made at a negative charge, since the search stops where PBEsol shows no level of the defect's own for more electrons, so such a state isn't ruled out.", "The charge +1 is stable by only 0.02 eV, which is within this method's error, so it may not be stable at all."]}, "run_times": {"this_property": ["Our DFT code, r²SCAN DFPT permittivity and Born charges with their ground state (12 atoms, 75 k-points, further k-points of its own for the field's response): 15 s on 4 vCPUs (AMD EPYC).", "Our DFT code, RPA@r²SCAN dielectric matrix at one q-point with its ground state (12 atoms, 9 k-points, 1,200 empty bands, 150 eV screening cutoff): 35 s on 16 vCPUs (AMD EPYC).", "Our DFT code, DD-RSH-CAM single point (12 atoms, 75 k-points): 39 s on 16 vCPUs (AMD EPYC).", "Our DFT code, DD-RSH-CAM's screened stand-in single point with band energies (12 atoms, 75 k-points, bands at 6 k-points): 96 s on 16 vCPUs (AMD EPYC).", "Our DFT code, HSE06 single point with band energies (12 atoms, 75 k-points, bands at 6 k-points): 74 s on 16 vCPUs (AMD EPYC).", "Our DFT code, r²SCAN single point with band energies (12 atoms, 147 k-points, bands at 4 k-points): 9 s on 4 vCPUs (AMD EPYC).", "Our DFT code, r²SCAN DFPT Γ-point phonons, permittivity and Born charges with their ground state (12 atoms, 75 k-points, further k-points of its own for the field's response): 20 s on 16 vCPUs (AMD EPYC).", "pydefect, finite-size charge corrections, 29 runs: 2 to 4 s each on 4 vCPUs, summing to 68 s.", "Its runs, timed or not, include those on the perfect crystal, and the semilocal search for the defect's structures."]}}